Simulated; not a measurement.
{"formula": "K3Fe(PO4)2", "space_group": "P-3m1", "property": "magnetic ordering temperature, exchange couplings and magnons", "method": {"name": "r²SCAN+U (U = 2.5 eV on Fe) fit to collinear orders' energies, with a classical Monte Carlo", "program": "The DFT code and UppASD 6.0.2", "known_error": "On oxides and fluorides with a U it was mostly too low, and came within a quarter of the measured ordering temperature for 7 of 9 in our first test but only 1 of 11 in a second, where it gave 0.1 to 2 times the measured one, and it was far too high for a ferromagnetic iodide."}, "notes": ["These values belong to the calculated collinear order, which may well not be the real one, and another order would have others.", "The couplings are from the energies of collinear orders, with the relaxed crystal held. 6 runs were made, in cells of up to 28 atoms. The k-meshes have 24 to 36 points.", "They are fitted to E = −Σ J e·e over pairs of unit vectors, so a positive J favours parallel spins. There are 3 couplings, out to 9.2 Å, which take in those of longer bonds. They have as many terms as there are energies, so nothing tests the fit.", "The model leaves out anisotropy, which can hold a collinear order against a small gain.", "The Curie–Weiss temperature is much rougher than an ordering temperature, and can have the wrong sign where couplings compete.", "A coupling's neighbours are the number of such pairs that an atom of its first site has, on average.", "With the same couplings, quantum spins S would have mean-field and Curie–Weiss temperatures (S + 1)/S times as large as these classical ones.", "With a U the couplings and magnons may still be too strong. Classical spins order too low, which can hide that in the temperature.", "The remaining notes are on the crystal's structure and ground state.", "In our tests on oxides, the gap in r²SCAN with a U missed measured ones by 0.5 eV on average, and was about as often too wide as too narrow.", "r²SCAN+U can choose the wrong magnetic order, or give one to a crystal that really has none."], "caution": "Some of these results are doubtful; see the notes after them.", "values": {"neel_temperature_K": null, "mean_field_temperature_K": null, "curie_weiss_temperature_K": -46, "model_keeps_the_order": false, "magnon_bandwidth_meV": null, "mean_spins_with_what_they_induce_μB": {"Fe": 5.0}, "chief_couplings": [{"pair": "Fe–Fe", "distance_Å": 5.39, "neighbours": 6, "spins": "67% opposed", "J_meV": -2.0}, {"pair": "Fe–Fe", "distance_Å": 7.5, "neighbours": 2, "spins": "opposed", "J_meV": -0.01}, {"pair": "Fe–Fe", "distance_Å": 9.23, "neighbours": 12, "spins": "33% opposed", "J_meV": 0.0}]}, "structure": {"cell": {"a": 5.388, "c": 7.499}, "sites": [["K", "1a", 0, 0, 0], ["K", "2d", "1/3", "2/3", 0.2702], ["Fe", "1b", 0, 0, 0.5], ["P", "2d", "1/3", "2/3", 0.726], ["O", "2d", "1/3", "2/3", 0.9269], ["O", "6i", 0.1768, 0.8232, 0.6556]], "relaxed_in": "r²SCAN+U (U = 2.5 eV on Fe)", "starting_structure": "a calculated one, made by putting other elements into a structure from the Materials Project or the Crystallography Open Database and relaxing it with the learned potential PET-OMat"}, "ground_state": {"method": "r²SCAN+U", "program": "dft", "energy_above_hull_meV_per_atom": 11, "magnetic_order": "antiferromagnetic"}, "notes_on_the_results": {"notes": ["All of one atom's couplings add up to: Fe +4.01 meV. In such a sum each counts as positive where it favours this order. In the model, parallel spins lie 8.0 meV per spin above this order, with the structure held.", "Cooled in UppASD, the model ends in a spiral or canted state, 1.00 meV per spin below this order. That gain is 33.2% of the cooled state's energy. In that state the Fe–Fe pairs at 5.39 Å that are parallel in this order have a mean cosine of −0.50, and the Fe–Fe pairs at 5.39 Å that are opposed in this order have a mean cosine of −0.50.", "In a classical Monte Carlo (UppASD) the cooled state orders at 7.7 K, against 23 K in mean field. Since that state isn't the collinear order that was calculated, neither of its temperatures is given as a value. In one direction its order has next to no stiffness, since its layers or chains are hardly coupled or since couplings cancel, and a lone layer or chain of such spins never quite orders. So the Monte Carlo's figure is only an estimate: the temperature at which the order spreads across the finite sample that was simulated, or across one of its layers. Whether and where the real crystal orders would depend on its anisotropy and on quantum fluctuations, which are left out.", "The remaining notes are on the crystal's structure and ground state.", "The crystal lies 11 meV per atom above another structure of this formula, one built by analogy with a form of Na₃FeP₂O₈, in space group C2/c."]}, "run_times": {"this_property": ["r²SCAN+U single point, 4 runs (28 atoms, 24 k-points, spin-polarised): 4 to 13 s each on 16 vCPUs, summing to 36 s.", "r²SCAN+U single point, 2 runs (28 atoms, 36 k-points, spin-polarised): 23 to 27 s each on 4 vCPUs (Intel Xeon).", "UppASD, classical Heisenberg Monte Carlo temperature scan with the model's ground state (2 spins and 20 couplings per cell, supercells of some thousands of spins): 33 s on 16 vCPUs (AMD EPYC).", "Together these used 22 vCPU-minutes."]}}